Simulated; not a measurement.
{"formula": "Pa3NpN7", "space_group": "Cmcm", "property": "electric field gradients and quadrupole couplings", "method": {"name": "r²SCAN", "program": "dft", "known_error": "In our tests on 74 crystals, none a known magnet or with a U, 83 quadrupole couplings lay typically 10% from the measured ones, but small ones can be far off, and in four salts with nearly degenerate d orbitals Fe's Mössbauer splittings were mostly 1.6 to 3 times too large."}, "notes": ["The gradients are for atoms at rest. Vzz is the tensor's principal value of largest size. A coupling is the size of eQVzz/h, for the isotope's tabulated quadrupole moment Q (Stone, IAEA, INDC(NDS)-0833, 2021). A site's number counts its element's sites in the structure's order.", "Spin–orbit coupling is left out, which can move the gradients at and beside Pa and Np. In our tests it moved some heavy elements' by next to nothing, and Bi's in Bi₂Se₃ by over half.", "The gradients are those of the magnetic state, whose order, uneven filling of the orbitals or slight distortion can give a site a gradient or an asymmetry that the structure's symmetry forbids. Where it makes a site's atoms differ, the largest is given. An NQR line leaves out the hyperfine field of that order, which would split it.", "The remaining notes are on the crystal's structure and ground state.", "Few compounds of Pa have been made, so a missing competing phase is likelier than usual.", "A partly filled 5f shell has several states in r²SCAN, and a calculation can end in one that is up to 0.1 eV per atom above the lowest, with another gap and another ranking of the magnetic orders.", "The ground state's moments on neptunium are the spins alone, without the orbital moments that spin–orbit coupling brings. The real moments on neptunium, and their order, may be quite different, or they may vanish.", "r²SCAN puts the filled 5f levels of neptunium too high and the empty ones too low, so the real gap may be much wider than r²SCAN's.", "With spin–orbit coupling a gap in r²SCAN is usually too narrow, so it needn't be nearer the real one than the gap without.", "r²SCAN can choose the wrong magnetic order, or give one to a crystal that really has none."], "caution": "Some of these results are doubtful; see the notes after them.", "structure": {"cell": {"a": 7.574, "b": 10.757, "c": 7.59}, "sites": [["Pa", "4a", 0, 0, 0], ["Pa", "8g", 0.2347, 0.2613, 0.25], ["Np", "4b", 0, 0.5, 0], ["N", "4c", 0, 0.1346, 0.25], ["N", "4c", 0, 0.4072, 0.25], ["N", "4c", 0, 0.8716, 0.25], ["N", "16h", 0.2188, 0.3755, 0.5241]], "relaxed_in": "r²SCAN", "starting_structure": "a calculated one from the Alexandria database"}, "values": {"sites": {"Pa1": {"Vzz_1e21_V_per_m2": null}, "Pa2": {"Vzz_1e21_V_per_m2": null}, "Np": {"Vzz_1e21_V_per_m2": null}, "N1": {"Vzz_1e21_V_per_m2": -1.59, "asymmetry": 0.44, "Vzz_axis": "along a", "isotope": "14N", "quadrupole_coupling_size_MHz": 0.783, "highest_NQR_line_MHz": 0.673}, "N2": {"Vzz_1e21_V_per_m2": 0.88, "asymmetry": 0.13, "Vzz_axis": "along b", "isotope": "14N", "quadrupole_coupling_size_MHz": 0.435, "highest_NQR_line_MHz": 0.34}, "N3": {"Vzz_1e21_V_per_m2": -0.42, "asymmetry": 0.81, "Vzz_axis": "along a", "isotope": "14N", "quadrupole_coupling_size_MHz": 0.209, "highest_NQR_line_MHz": 0.199}, "N4": {"Vzz_1e21_V_per_m2": -1.14, "asymmetry": 0.99, "isotope": "14N", "quadrupole_coupling_size_MHz": 0.563, "highest_NQR_line_MHz": 0.561}}}, "ground_state": {"method": "r²SCAN", "program": "dft", "energy_above_hull_meV_per_atom": 6, "magnetic_order": "ferromagnetic", "kind_of_order_is_decided_in_this_method": false}, "notes_on_the_results": {"notes": ["In 10²¹ V/m², Vzz comes out as −19.9 (asymmetry 0.89) at Pa1, +32.7 (asymmetry 0.25) at Pa2 and +71.7 (asymmetry 0.19) at Np. That isn't given as a value, since the f shell may be partly filled, and this calculation can't be relied on for which of its orbitals are filled.", "By Löwdin's projections, N1's p orbital along the axis of Vzz holds 1.32 electrons, and the two across it 1.29 each on average; N2's p orbital along the axis of Vzz holds 1.29 electrons, and the two across it 1.29 each on average; N4's p orbital along the axis of Vzz holds 1.29 electrons, and the two across it 1.30 each on average. These counts move charge from anions to cations, so they compare only between sites with like neighbours, and to about 0.03 electron. In our tests an imbalance of under 0.2 electron followed the gradient poorly.", "Where the asymmetry is near 1, Vzz's sign and axis say little.", "The remaining notes are on the crystal's structure and ground state.", "The magnetic order is undecided, since the lowest states are too close to rank with confidence."]}, "run_times": {"this_property": ["r²SCAN single point with electric field gradients (22 atoms, 180 k-points, spin-polarised): 49 s on 16 vCPUs (AMD EPYC).", "r²SCAN single point (22 atoms, 180 k-points, spin-polarised): 96 s on 16 vCPUs (Intel Xeon).", "Together these used 39 vCPU-minutes."]}}